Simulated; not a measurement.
{"formula": "CdZnSe2", "space_group": "R3m", "property": "quasiparticle band gap", "method": {"name": "G₀W₀ from r²SCAN, without phonons or spin–orbit coupling, but for the values that name the coupling", "program": "our DFT code", "known_error": "In our tests on 44 semiconductors without heavy atoms, none an oxide, G₀W₀ from r²SCAN missed the measured band gap by 0.15 eV on average, and was more often too wide."}, "notes": ["For the gap with spin–orbit coupling, each band edge is moved as the coupling moves it in r²SCAN.", "Our DFT code gives the quasiparticle levels, and our own scripts extrapolate them in plane waves and k-points and interpolate them onto a denser mesh of k-points."], "values": {"band_gap_eV": 2.0, "gap_type": "direct", "valence_top_at": "Γ", "conduction_bottom_at": "Γ", "least_direct_gap_eV": 2.0, "numerical_error_eV": 0.07, "quasiparticle_weight_at_valence_top": 0.77, "quasiparticle_weight_at_conduction_bottom": 0.8, "gap_between_the_same_states_in_r²SCAN_eV": 1.23, "gap_between_the_same_states_with_bare_exchange_eV": 7.3, "band_gap_with_spin_orbit_eV": 1.88, "least_direct_gap_with_spin_orbit_eV": 1.88}, "measured": ["Measured on ZnCdSe2 (alloy, F-43m): band gap 2.1 eV (experimental value quoted from Adachi's 2009 compilation)."], "structure": {"cell": {"a": 4.135, "c": 20.51}, "sites": [["Cd", "3a", 0, 0, 0], ["Zn", "3a", 0, 0, 0.4974], ["Se", "3a", 0, 0, 0.1282], ["Se", "3a", 0, 0, 0.6161]], "relaxed_in": "r²SCAN+rVV10", "starting_structure": "a calculated one from the Materials Project"}, "ground_state": {"method": "r²SCAN+rVV10", "program": "our DFT code", "energy_above_hull_meV_per_atom": 27, "band_gap_eV": 1.18, "magnetic_order": "none"}, "repeats": [{"of": "G₀W₀", "report": ["VASP repeated G₀W₀ from r²SCAN on the ground state's structure, with its own PAW files, on 4 k-points. VASP also repeated the runs that extrapolate the basis, up to a cutoff of 260 eV in the screening, on a coarse mesh. The corrections for finer meshes and higher cutoffs are our DFT code's.", "Band gap by G₀W₀: 2.06 eV with VASP's runs in place of those of our DFT code, against 2.00 from our DFT code alone.", "G₀W₀ was repeated only on a coarser k-mesh and with the smaller bases, with no estimate of the repeat's own error. The corrections for finer meshes and for the largest basis are our DFT code's in both results, and are unchecked."]}, {"of": "G₀W₀ with spin–orbit coupling", "report": ["VASP repeated G₀W₀ from r²SCAN on the ground state's structure, with its own PAW files, on 4 k-points. VASP also repeated the runs that extrapolate the basis, up to a cutoff of 260 eV in the screening, on a coarse mesh. The corrections for finer meshes and higher cutoffs are our DFT code's. So is the effect of spin–orbit coupling.", "Band gap in G₀W₀, with spin–orbit coupling: 1.94 eV with VASP's runs in place of those of our DFT code, against 1.88 from our DFT code alone.", "G₀W₀ was repeated only on a coarser k-mesh and with the smaller bases, with no estimate of the repeat's own error. The corrections for finer meshes and for the largest basis are our DFT code's in both results, and are unchecked."]}], "notes_on_the_results": {"notes": ["G₀W₀ starts from r²SCAN without rVV10, whose gap on this structure is 1.23 eV.", "On 108 k-points, with the screening and the empty bands cut off at 100 eV, G₀W₀'s gap is an unconverged 1.85 eV. Extrapolating the mesh, from 64 and 108 points, changes that by +0.05 eV. Extrapolating the basis, by runs with harder PAW files and cutoffs of up to 400 eV on a coarser mesh, and by a remainder that is fitted to higher cutoffs in small cells, changes it by +0.10 eV. The numerical error is about ±0.07 eV, mostly from the basis.", "The remaining notes are on the crystal's structure and ground state.", "Another structure of this formula, one built by analogy in space group I-42d, lies 23 meV per atom below the crystal."]}, "run_times": {"this_property": ["Our DFT code, G₀W₀@r²SCAN quasiparticle energies with their ground state, 6 runs (4 atoms): from 3 s (4 k-points, 262 bands, 100 eV screening cutoff) to 37 s (4 k-points, 1,875 bands, 400 eV screening cutoff) on 4 vCPUs, summing to 89 s.", "Our DFT code, r²SCAN+rVV10 single point with band energies (4 atoms, 108 k-points, bands at 22 k-points): 7 s on 4 vCPUs (AMD EPYC).", "Our DFT code, r²SCAN single point, 2 runs (4 atoms): 5 s (108 k-points) and 7 s (392 k-points) on 4 vCPUs (AMD EPYC).", "Our DFT code, r²SCAN single point with band energies, 2 runs (4 atoms, 108 k-points): 4 s (bands at 3 k-points) and 7 s (bands at 68 k-points) on 4 vCPUs (AMD EPYC).", "Our DFT code, r²SCAN+SOC single point with band energies (4 atoms, 108 k-points, with a search for the band edges over many further k-points): 6 s on 16 vCPUs (AMD EPYC).", "Together these used 9.5 vCPU-minutes."]}}